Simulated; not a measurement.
{"formula": "Rb2SiCl5F", "space_group": "I4mm", "property": "Bader charges", "method": {"name": "r²SCAN+rVV10, with Bader's analysis of the density", "program": "our DFT code", "known_error": "In our tests on over 100 crystals, our DFT code's and VASP's mean charges of an element differed by 0.01 e in the median, and by about 0.3 e at most, in perchlorates, where our DFT code's match a calculation with all the electrons."}, "notes": ["A Bader charge is not an oxidation state: in a salt it's usually smaller, and in an alloy it also counts how the atoms share the space.", "Our own script averages the atoms' charges, and gives any maximum of the density on a bond between two like atoms of a non-metal or metalloid to those atoms.", "The remaining notes are on the crystal's structure and ground state.", "The gap of a halide in r²SCAN+rVV10 is typically 25 to 35% too narrow, by our tests."], "values": {"mean_charges_e": {"Rb": 0.88, "Si": 3.0, "Cl": -0.77, "F": -0.89}, "mean_basin_volumes_Å3": {"Rb": 26.6, "Si": 3.9, "Cl": 29.3, "F": 17.4}}, "structure": {"cell": {"a": 6.874, "c": 9.479}, "sites": [["Rb", "4b", 0, 0.5, 0], ["Si", "2a", 0, 0, 0.2476], ["Cl", "2a", 0, 0, 0.4815], ["Cl", "8c", 0.2304, 0.2304, 0.2486], ["F", "2a", 0, 0, 0.0736]], "relaxed_in": "r²SCAN+rVV10", "starting_structure": "a calculated one from the Alexandria database"}, "ground_state": {"method": "r²SCAN+rVV10", "program": "our DFT code", "energy_above_hull_meV_per_atom": 12, "magnetic_order": "none"}, "run_times": {"this_property": ["Our DFT code, r²SCAN+rVV10 single point with Bader charges (9 atoms, 192 k-points): 39 s on 4 vCPUs (Intel Xeon)."]}}